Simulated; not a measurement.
{"formula": "PdAuTeO6", "space_group": "C2/c", "property": "refractive index and optical absorption", "method": {"name": "r²SCAN by independent particles, moved to HSE06's gap, without excitons, local fields, phonons or spin–orbit coupling", "program": "dft", "known_error": "We have no test on magnets, and in our tests on 54 other crystals with direct gaps over 1.2 eV, it missed the refractive index measured below the gap by 3% on average."}, "notes": ["Spin–orbit coupling, which is left out, narrows the band gap by an estimated 0.05 eV, and may move the onsets by as much.", "The onsets share the error of HSE06's gap. We have no test on such magnets, and in our tests on 44 magnetic insulators of 3d metals HSE06 missed the measured gap by 0.7 eV on average.", "The remaining notes are on the crystal's structure and ground state.", "r²SCAN can choose the wrong magnetic order, or give one to a crystal that really has none."], "caution": "Some of these results are doubtful; see the notes after them.", "values": {"refractive_index_at_long_wavelengths": 3.19, "electronic_permittivity": 10.3, "refractive_index_at_589_nm": 1.93, "refractive_index_at_589_nm_by_polarisation": {"at 40° from c": 0.53, "at 45° from a": 2.44, "along b": 2.82}, "birefringence_at_long_wavelengths": 0.92, "birefringence_at_589_nm": 2.295, "abbe_number": null, "onset_of_direct_absorption_at_1_per_μm_eV": 1.53, "onset_above_band_gap_eV": 0.2, "onset_of_direct_absorption_at_10_per_μm_eV": 1.6, "direct_absorption_at_589_nm_per_μm": 13, "efficiency_of_an_ideal_solar_cell_0.5_μm_thick_by_direct_absorption_percent": 27.3}, "structure": {"cell": {"a": 5.094, "b": 9.191, "c": 9.672, "beta": 94.94}, "sites": [["Pd", "4e", 0, 0.3735, 0.25], ["Au", "4a", 0, 0, 0], ["Te", "4e", 0, 0.7044, 0.25], ["O", "8f", 0.1571, 0.4592, 0.8616], ["O", "8f", 0.19, 0.1462, 0.8661], ["O", "8f", 0.2039, 0.2213, 0.357]], "relaxed_in": "r²SCAN", "starting_structure": "a calculated one from the Alexandria database"}, "ground_state": {"method": "r²SCAN", "program": "dft", "energy_above_hull_meV_per_atom": 55, "magnetic_order": "antiferromagnetic", "kind_of_order_is_decided_in_this_method": false}, "notes_on_the_results": {"notes": ["Every transition is moved up by 1.04 eV, which makes the least direct gap 1.39 eV, as in HSE06. The band gap in HSE06 is 1.33 eV, and without phonons nothing is absorbed between the two.", "The transition across r²SCAN's least direct gap is forbidden or nearly so: its Kane energy 2|p|²/m is under 0.01 eV. No transition at that point up to 3.0 eV higher has a mean Kane energy of 1 eV.", "The polarisations' onsets lie close together: their spread, from where one reaches 1 per μm to where all do, is 0.05 eV.", "Up to 8 eV, the mean ε₂, smoothed, has peaks of 25 at 1.7 eV, 6.8 at 2.7 eV, 6.1 at 3.8 eV and 6.7 at 5.1 eV.", "Light of 589 nm lies above the direct gap, so the index there is the real part of a complex one, which we haven't tested and which can change fast with the wavelength. The mean index rises by 1.0123 from 656 to 486 nm, for an Abbe number of 0.9, which doesn't count, since the crystal absorbs at or near those wavelengths.", "The mean indices, the absorption, its onsets and the efficiency are from n and k averaged over the three principal polarisations, whose permittivities are the eigenvalues of the complex tensor. The electronic permittivity is the mean of those eigenvalues in the static limit, and so needn't be the mean index squared. At 589 nm the three polarisations have indices of 0.53, 2.44 and 2.82, and coefficients 4πk/λ of 32, 3.5 and 2.1 per μm. Where the polarisations differ much, a real film or powder can be far from their mean, depending on its grains' size and orientation. Strong transitions at lower photon energies push at least one polarisation's ε₁ near or below zero there. Local fields and those transitions' lifetimes would move and weaken that resonance, so the values at this wavelength are only rough.", "Sunlight (AM1.5G) offers 35.2 mA/cm² above the band gap of 1.33 eV, of which a film 500 nm thick on a mirror, with no reflection at its front, absorbs 28.8 by direct transitions. With only the radiative loss of a perfect absorber with that gap, a film's efficiency would be 27.3%. That is as uncertain as the absorption near the edge.", "The shift exceeds the gap that it corrects, so the strength of the absorption near the edge is uncertain. Where that absorption is strong, the index is uncertain too, even at long wavelengths. In a magnet one shift for all transitions is crude, and those within an ion's own shell, which colour many such crystals, are missing. If p, d or f levels of Au and Te form a band edge, spin–orbit coupling mixes them, which can brighten a weak or forbidden transition, though not one that parity forbids.", "The remaining notes are on the crystal's structure and ground state.", "The crystal's relaxation began in space group P-31c with 18 atoms in the primitive cell, and didn't keep that symmetry.", "The magnetic order is undecided, since the states that were compared may fill their orbitals differently.", "Against the structure on which the magnetic orders were first compared, the lowest one's relaxation strains the crystal by up to 4.8% and shifts atoms by up to 0.40 Å.", "The ground state's band edges weren't searched for again with spin–orbit coupling, so its gap with that may be too wide.", "Without a U, the gap in r²SCAN of a compound with moments on an open d shell can be several times too narrow."]}, "run_times": {"this_property": ["HSE06 single point with band energies (36 atoms, 16 k-points, bands at 7 k-points, spin-polarised): 1.9 min on 32 vCPUs (AMD EPYC).", "r²SCAN single point with independent-particle optics, 2 runs (36 atoms, 300 k-points, spin-polarised): 2.6 min (1 k-point for the optics, 61 empty bands) and 2.1 h (120 empty bands) on 16 vCPUs (AMD EPYC).", "Together these used 35 vCPU-hours."]}}